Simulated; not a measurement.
{"formula": "Sr4Zn3Al", "space_group": "Pmm2", "property": "electron–phonon coupling and superconductivity", "method": {"name": "An attempt at harmonic phonons and their coupling to the electrons by linear response in r²SCAN, without spin–orbit coupling, and then at the isotropic Eliashberg equations, with an assumed μ* of 0.13, the conventional value (arXiv:cond-mat/9604124), which we take at the phonons' root mean square energy", "program": "dft", "known_error": "In our tests on 39 superconductors it gave 0.3 to 5.5 times the measured transition temperature, and typically 1.3 times, on 20 its λ was typically 1.5 times the value inferred from experiment, and a few metals that hardly superconduct, or don't, got transitions of up to 12 K."}, "caution": "Some of these results are doubtful; see the notes after them.", "values": {"electron_phonon_coupling_lambda": null, "superconducting_temperature_K": null}, "structure": {"cell": {"a": 4.597, "b": 4.982, "c": 11.131}, "sites": [["Sr", "1a", 0, 0, 0], ["Sr", "1b", 0, 0.5, 0.4968], ["Sr", "1c", 0.5, 0, 0.2919], ["Sr", "1d", 0.5, 0.5, 0.7867], ["Zn", "1a", 0, 0, 0.6906], ["Zn", "1b", 0, 0.5, 0.1927], ["Zn", "1c", 0.5, 0, 0.5946], ["Al", "1d", 0.5, 0.5, 0.0966]], "relaxed_in": "r²SCAN", "starting_structure": "a calculated one from the Alexandria database"}, "ground_state": {"method": "r²SCAN", "program": "dft", "energy_above_hull_meV_per_atom": 19, "magnetic_order": "ferromagnetic", "kind_of_order_is_decided_in_this_method": false}, "notes_on_the_results": {"notes": ["No value is given. The ground state has moments, which a run in PBEsol didn't keep, and this calculation is of the crystal without them.", "The run's numbers follow all the same. They may be far off.", "The DFT code relaxed the crystal again in r²SCAN, where its volume is the same and its cell's proportions change by 2%. Linear response gave its harmonic phonons and their coupling to the electrons, on a mesh that stands for a supercell 11 Å wide. The electrons' smearing of 0.4 eV, with which the phonons were calculated, can hide a weak charge-density wave. For the sums over the Fermi surface, the phonons and their coupling were interpolated onto a much denser mesh.", "Coupling: λ = 0.43, with 0.82 states per eV per atom at r²SCAN's Fermi level. The phonons that couple have a logarithmic mean of 9.7 meV and a root mean square of 12.8 meV, so λ⟨ω²⟩ = 70 meV². That product goes inversely as the mass of the atoms that move, so it weighs light atoms most, and compares the strength of scattering only between crystals of like masses. The highest phonon is 32.9 meV.", "Phonons under 9.9 meV give half of λ. By wavevector, the 44% of the zone that couples most strongly gives half. The three lowest of the 24 branches give 27%. By the atoms that move, Sr gives 0.23, Zn gives 0.15 and Al gives 0.04.", "Transition: the isotropic Eliashberg equations give 0.28 K with an assumed repulsion of μ* = 0.13 at the phonons' root mean square energy, 0.59 K with 0.10 and 0.11 K with 0.16. McMillan's formula gives 0.33 K, and Allen and Dynes's 0.34 K.", "The anisotropic equations, which let the gap vary over the Fermi surface as it can in a clean crystal, and follow the density of states away from the Fermi level, give 0.36 K. At a quarter of that temperature, the middle 90% of the states at the Fermi level have gaps of 0.037 to 0.077 meV, a spread of 81% of their mean. With a transition under 1 K, that spread is unsure, and isn't among the values.", "The coupling makes the electrons 1 + λ = 1.43 times as heavy, and with that their heat capacity over the temperature is γ = 22.13 mJ/(mol K²) per formula unit. The bands alone give a plasma energy of E = 3.5 eV and a Fermi speed of v = 0.43 × 10⁶ m/s, in the mean over directions. Without defects, the London penetration depth is then ħc√(1 + λ)/E = 67 nm. Mitrović's fit gives a superconducting gap of Δ = 0.0427 meV for the isotropic transition, and so a coherence length of ħv/(πΔ(1 + λ)) = 1470 nm.", "With an eighth of the points on the mesh for the Fermi surface, λ comes out within 1%, and the transition within 0.1 K. The full mesh's density of states is within 3% of the converged one. The phonons' own mesh wasn't refined. The phonons were calculated directly at none of the wavevectors that would double the primitive cell, so an instability there could be missed.", "The remaining notes are on the crystal's structure and ground state.", "DFT often gives a metal weak moments that the real one lacks, so this one's may not be real."]}, "run_times": {"this_property": ["r²SCAN single point, 2 runs (8 atoms): 15 s (40 k-points) and 34 s (336 k-points) on 4 vCPUs (Intel Xeon).", "r²SCAN relaxation (8 atoms, 168 k-points, 5 steps): 18 s on 16 vCPUs (Intel Xeon).", "r²SCAN DFPT electron–phonon coupling with its ground state, Boltzmann resistivity and Eliashberg equations (8 atoms, 243 k-points, 9-point q-mesh, 4,608-point fine k- and q-mesh): 29 min on 60 vCPUs (Intel Xeon).", "Together these used 29 vCPU-hours."]}}